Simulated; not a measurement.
{"formula": "CuPdSbS3", "space_group": "P2_12_12_1", "property": "point defect", "of": {"defect": "Mg on Cu's site"}, "method": {"name": "r²SCAN supercell at one k-point, searched from several starting structures in PBEsol, corrected for its size, and set against HSE06's band edges", "program": "VASP 6.6.1, with our DFT code for the band edges and the permittivity, and pydefect 0.10.1 for the correction"}, "notes": ["Charges from +1 to −1 were calculated, in a supercell of 96 atoms whose images lie 12.6 Å apart. There, at one mean-value k-point, away from Γ, VASP relaxed ten defect structures with PBEsol, and then, with r²SCAN, the best at each charge that the defect held. A relaxation stops, often at its first step in the second functional, once it is predicted to gain under 4 meV more in the first or 8 meV in the second, and that gain is counted. One that runs out of steps may have up to 50 meV left. The size correction (after Kumagai and Oba) uses a static permittivity of 20 to 29 by axis.", "Only the nearest neighbours are listed, so longer bonds may be left out.", "The remaining notes are on the crystal's structure and ground state.", "r²SCAN puts Cu's and Ag's filled d levels too high, so such a compound's gap is typically 0.6 to 1.1 eV too narrow, and can close."], "caution": "Some of these results are doubtful; see the notes after them.", "values": {"host_band_gap_eV": 1.34, "stable_charges": [1, 0], "further_charges_may_be_stable": true, "transition_levels": [{"charges": "+1/0", "above_valence_band_eV": 1.33, "below_conduction_band_eV": 0.02, "kind": "shallow donor"}], "formation_energy_with_fermi_level_at_valence_band_top_eV": {"+1": -0.08, "0": 1.25}, "formation_energy_with_fermi_level_in_mid_gap_eV": 0.59, "growth_for_these_energies": {"favours_the_defect": "most", "chemical_potentials_from_elements_at_0_K_eV": {"Mg": -3.09, "Cu": -0.59}, "in_equilibrium_with": ["solid PdS from the Materials Project", "solid PdSbS from the Materials Project", "solid MgS from the Materials Project", "solid MgSb₂S₄ (structure by analogy)"]}}, "structure": {"cell": {"a": 5.013, "b": 7.557, "c": 12.714}, "sites": [["Cu", "4a", 0.0266, 0.1184, 0.4361], ["Pd", "4a", 0.0059, 0.6303, 0.7508], ["Sb", "4a", 0.0417, 0.1241, 0.1278], ["S", "4a", 0.2203, 0.1284, 0.9134], ["S", "4a", 0.2284, 0.6295, 0.9161], ["S", "4a", 0.2491, 0.379, 0.7054]], "relaxed_in": "r²SCAN", "starting_structure": "a calculated one from the Open Quantum Materials Database"}, "ground_state": {"method": "r²SCAN", "program": "our DFT code", "energy_above_hull_meV_per_atom": 0, "magnetic_order": "none"}, "notes_on_the_results": {"notes": ["Aligned by the mean electrostatic potential, HSE06's valence-band top lies 0.50 eV below r²SCAN's, and its conduction-band bottom 0.15 eV above r²SCAN's, whose gap is 0.70 eV with the supercell's settings. These values leave out spin–orbit coupling, which narrows the ground state's gap by 0.03 eV. Unless it is said below, a deep level stays put while those edges move, so its depth changes by that edge's shift.", "The level (+1/0) is shallow: no deeper state of its electron was found by a search that began in PBEsol, and a hydrogen-like model with a calculated band mass of 0.63 free-electron masses binds it by roughly 0.016 eV.", "At a charge of +1, it has 4 S at 2.41 Å, where Cu had 4 S at 2.28 Å.", "This method can miss carriers that trap themselves on low-spin Co in its oxides, so it may miss one on Pd here, and a shallow level may in truth be deep. At a charge of −1 the extra electrons spread widely from each of the search's usual starting structures that settled in PBEsol, whose conduction band lies too low. So four distorted starting structures were relaxed again at a k-point where that band lies 0.14 eV higher. None gave a settled structure with those electrons localised in the gap. A DX centre isn't ruled out.", "With the Fermi level less than 0.08 eV above the valence-band top its energy is below zero, so it would form until it had pushed the Fermi level back."], "on_the_method": {"known_error": "Twenty donors' levels were 0.15 eV from measured ones on average, but the seven deeper than 0.1 eV were 0.4 off and the worst 1.4; formation energies were 0.5 eV off for Schottky and Frenkel pairs, nearly all in halides, and a like calculation of neutral oxygen vacancies was 0.8 eV off."}}, "run_times": {"this_property": ["Our DFT code, r²SCAN single point (24 atoms, 24 k-points): 25 s on 4 vCPUs (Intel Xeon 6975P-C).", "Our DFT code, HSE06 single point with band energies (24 atoms, 54 k-points, bands at 3 k-points): 5.2 min on 32 vCPUs (Intel Xeon).", "Our DFT code, r²SCAN single point with band energies (24 atoms, 48 k-points, bands at 4 k-points): 47 s on 4 vCPUs (Intel Xeon).", "Our DFT code, r²SCAN DFPT Γ-point phonons, permittivity and Born charges with their ground state (24 atoms, 96 k-points, further k-points of its own for the field's response): 9.1 min on 16 vCPUs (Intel Xeon).", "pydefect, finite-size charge corrections, 9 runs: 2 to 4 s each on 4 vCPUs (AMD EPYC), summing to 20 s.", "Its runs, timed or not, include those on the perfect crystal, and any on an element, but not those behind its hull of competing phases."]}}